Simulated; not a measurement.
{"formula": "Ta2.25Nb0.75B2", "space_group": "P4/mbm", "property": "random alloy", "of": {"alloy": "(Ta1-xNbx)3B2", "x": 0.25}, "method": {"name": "r²SCAN on a special quasirandom cell of 60 atoms, at 0 K and without the entropy of mixing", "program": "The DFT code, and icet 4.0 for the arrangement", "known_error": "We have no test on such alloys, and in our tests on eight alloys of two metals, the mixing energy missed the measured or fitted one by 17 meV per atom on average, and by 48 in Cu–Au."}, "notes": ["Neither end member was found to have moments, and the cell was calculated without spin.", "Nb is spread evenly over 2 kinds of site, though real atoms may prefer one.", "The formation energy is relative to bcc Ta, bcc Nb and α-rhombohedral B."], "structure": {"cell": {"a": 6.188, "c": 3.289}, "sites": [[{"Ta": 0.75, "Nb": 0.25}, "2a", 0, 0, 0], [{"Ta": 0.75, "Nb": 0.25}, "4h", 0.1774, 0.6774, 0.5], ["B", "4g", 0.3924, 0.8924, 0]], "relaxed_in": "r²SCAN", "starting_structure": "one between the relaxed Ta3B2 and Nb3B2, both begun in the structure of Ta3B2, which is a calculated one from the Materials Project"}, "values": {"mixing_energy_meV_per_atom": -0.1, "interaction_parameter_eV_per_shared_site": -0.001, "formation_energy_eV_per_atom": -0.735, "density_g_per_cm3": 13.14, "volume_Å3_per_atom": 12.59, "volume_above_vegards_law_percent": 0.0}, "ground_state": {"method": "r²SCAN", "program": "dft", "energy_above_hull_meV_per_atom": 0}, "notes_on_the_results": {"notes": ["The mixing energy takes the end members on the cell's own k-points, and would be 0.1 meV per atom with them on their usual meshes. In our tests on small cells of metals, the k-points left errors of up to 4 meV per atom in the mixing energy.", "The structure is the supercell's average, in Ta3B2's symmetry, and the atoms lie up to 0.02 Å from its sites. A learned potential took the relaxation's first steps, and DFT finished it."]}, "run_times": {"this_property": ["r²SCAN single point, 5 runs (10 atoms): from 6 s (72 k-points, spin-polarised) to 11 s (640 k-points) on 4 vCPUs (AMD EPYC), summing to 40 s.", "r²SCAN single point (10 atoms, 840 k-points): 21 s on 16 vCPUs (AMD EPYC).", "r²SCAN relaxation (10 atoms, 300 k-points, 5 steps): 9 s on 4 vCPUs (AMD EPYC).", "r²SCAN relaxation (10 atoms, 640 k-points, 6 steps): 8 s on 16 vCPUs (AMD EPYC).", "r²SCAN single point with band energies (10 atoms, 350 k-points, bands at 183 k-points): 6 s on 16 vCPUs (AMD EPYC).", "r²SCAN single point with density of states (10 atoms, 225 k-points, 1,800-point k-mesh for the density of states): 8 s on 4 vCPUs (AMD EPYC).", "r²SCAN+SOC single point with density of states (10 atoms, 225 k-points, 1,800-point k-mesh for the density of states): 15 s on 16 vCPUs (AMD EPYC).", "The learned potential PET-MAD, first guess at the structure, which DFT may not use (10 atoms): 8 s on 4 vCPUs (AMD EPYC).", "r²SCAN single point, 11 runs: from 6 s (10 atoms, 252 k-points, light settings) to 21 s (20 atoms, 128 k-points, spin-polarised, light settings) on 4 vCPUs (Intel Xeon), summing to 2.0 min.", "r²SCAN single point, 4 runs: from 9 s (20 atoms, 160 k-points, spin-polarised, light settings) to 4.0 min (60 atoms, 140 k-points) on 16 vCPUs (Intel Xeon), summing to 4.9 min.", "r²SCAN relaxation (10 atoms, 300 k-points, 5 steps): 10 s on 4 vCPUs (Intel Xeon).", "r²SCAN relaxation (60 atoms, 60 k-points, 5 steps): 2.7 min on 16 vCPUs (Intel Xeon).", "r²SCAN single point with band energies (10 atoms, 350 k-points, bands at 183 k-points): 5 s on 16 vCPUs (Intel Xeon).", "The learned potential PET-MAD, relaxations of the shaken end members, with the choice of their supercell (60 atoms): 18 s on 4 vCPUs (AMD EPYC).", "icet and the learned potential PET-MAD, search for a special quasirandom structure, and its relaxation to start DFT from (60 atoms): 22 s on 4 vCPUs (AMD EPYC).", "Together these used 2.5 vCPU-hours.", "Of these, the runs added for a random alloy's supercell (methods run: r²SCAN, a learned potential) used 2.5 vCPU-hours.", "A calculation may also rest on runs that weren't added for it.", "Its runs, timed or not, include those on its pure end members."]}}